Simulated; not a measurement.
{"formula": "LaCu2As2O4Te2", "space_group": "C2/m", "property": "optical response and colour of a metal", "method": {"name": "r²SCAN", "program": "dft", "known_error": "In our tests on 21 metals, its reflectance near 633 nm missed the measured one by 4 percentage points in the median, but by 19 to 28 in copper, TiN and AuAl₂, and in an earlier test by 38 in VN."}, "notes": ["The spectrum is that of independent particles, without local fields or spin–orbit coupling. The free electrons' damping isn't calculated, but taken as 0.1 eV. The transitions between bands are smeared by 0.1 eV, and their lifetimes, which would smooth peaks and dips, are left out.", "r²SCAN misplaces the f levels of La, so the transitions from or to them are unreliable.", "The lowest plasmon is taken as the first energy at which ε₁ rises through zero with an ε₂ under 2, or under 5 if that zero is sharp. The strongest peak of energy loss can lie far higher."], "structure": {"cell": {"a": 5.875, "b": 5.88, "c": 12.494, "beta": 97.83}, "sites": [["La", "2a", 0, 0, 0], ["Cu", "4h", 0, 0.2781, 0.5], ["As", "4i", 0.4678, 0, 0.1902], ["O", "8j", 0.1668, 0.2816, 0.8875], ["Te", "4i", 0.1929, 0, 0.3734]], "relaxed_in": "r²SCAN", "starting_structure": "a calculated one from the Alexandria database"}, "values": {"unscreened_plasma_energy_of_free_electrons_eV": 1.91, "least_unscreened_plasma_energy_over_polarisations_eV": 0.1, "polarisation_of_plasmon_and_onset": "in the direction in which the crystal conducts best", "lowest_plasmon_eV": 1.09, "interband_onset_eV": null, "width_of_clear_window_above_plasmon_eV": 0.9, "reflectance_percent": {"450 nm": 30, "550 nm": 32, "633 nm": 31, "650 nm": 29}, "permittivity_at_633_nm": {"ε1": 13, "ε2": 12}, "interband_ε2": {"0.5 eV": 8.4, "0.75 eV": 6.8, "1 eV": 1.4, "1.25 eV": 0.76, "1.5 eV": 1.3, "2 eV": 13, "3 eV": 3.7, "5 eV": 6.7}, "colour_CIELAB": {"L*": 63, "a*": -2, "b*": 1, "C*": 2}, "sunlight_absorbed_by_an_opaque_piece_percent": 69, "daylight_through_a_10_nm_film_percent": 56, "width_of_hyperbolic_range_eV": 0.74, "absorption_of_a_small_sphere_in_water_um2_per_um3": {"400 to 700 nm": 10, "700 to 1350 nm": 6.3}, "mean_interband_ε2_from_800_to_2500_nm": 3.5}, "ground_state": {"method": "r²SCAN", "program": "dft", "energy_above_hull_meV_per_atom": 79, "magnetic_order": "none"}, "notes_on_the_results": {"notes": ["A reflectance is a flat surface's at normal incidence, and the colour is that of its mirror reflection in daylight. They and ε are means over polarisations. The film is free-standing, and the sunlight is AM1.5G. The sphere is far smaller than the wavelength, and a value for a range is a mean over photon energy.", "The crystal is so anisotropic that the film is calculated from the whole tensor of ε, and not from its mean. The film's value is the daylight that passes through flat grains which are much wider than the wavelength, averaged over all their orientations, for unpolarised light that falls face on. A single crystal 10 nm thick would pass 44 to 75%, depending on its orientation. A film whose grains are far smaller than its thickness would pass 46%, by Bruggeman's effective medium. We haven't tested either model of the grains against a measured film, and grains of a size between them can give a value outside both.", "The free electrons' plasma energy is 1.91 eV (2.5 along b, 2.2 along a and 0.1 perpendicular to the ab plane). The plasmon is given for light polarised in the direction in which the crystal conducts best. With the transitions between bands, the lowest plasmon lies at 1.09 eV, where that polarisation's ε₁ rises through zero and ε₂, with the free electrons' part, is 1.1.", "Up to 8 eV, the mean ε₂ of the transitions between bands has local peaks of 11 at 2.1 eV, 7.0 at 4.7 eV and 5.8 at 6.9 eV. For light polarised in the direction in which the crystal conducts best, the ε₂ of the transitions between bands is already over 1 at 0.3 eV, the lowest energy that is looked at, so no onset is given. But it falls under 1 higher up. Counting only energies below 5 eV, it stays there longest from 0.84 eV, and that stretch ends at 1.99 eV. It stays under 1 from the plasmon up to 1.99 eV, which is a clear window of 0.90 eV.", "At 633 nm, by axis, ε is 4.8 + 1.6i at 37° from a, 6.4 + 0.92i along b and 27 + 32i at 29° from c. Depending on the polarisation, the reflectance runs from 15 to 57%, a contrast of 42 points.", "Between 0.5 and 5 eV, a small sphere of it in water absorbs with its most prominent peak at 0.89 eV, where its cross-section for each volume is 24 μm² per μm³ and ε is −3.3 + 1.5i for the polarisation that absorbs most. By 5 eV that cross-section has risen further, to 42. The sphere's plasmon needs ε₁ near −3.5 and a small ε₂.", "From 0.3 eV, the lowest energy that is looked at, to 1.04 eV the crystal is hyperbolic: ε₁ is negative for one polarisation and positive for another, and in both larger in size than ε₂. The loss matters least at 0.84 eV, where ε is −4.9 + 2.0i along b and 11 + 1.8i perpendicular to the ab plane. Its upper end is set by the negative ε₁, and just beyond it ε is −2.0 + 2.1i nearly perpendicular to the bc plane.", "The remaining notes are on the crystal's structure and ground state.", "The ground state's Fermi level lies about 0.6 eV below a gap of about 0.7 eV, with 1 hole between them for every 11 atoms."]}, "run_times": {"this_property": ["r²SCAN single point with independent-particle optics (11 atoms, 288 k-points, 144-point k-mesh for the optics, 142 bands, k·p interpolation between the k-points): 48 s on 16 vCPUs (AMD EPYC)."]}}